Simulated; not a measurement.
{"formula": "BaSnO3", "space_group": "Pm-3m", "property": "sound speeds, the Debye temperature, and rough estimates of the thermal conductivity", "method": {"name": "Christoffel's equation for sound, starting from the crystal as relaxed in RPBE", "program": "dft", "run_in": "RPBE", "by_quantity": ["Debye temperature, longitudinal speed of sound, transverse speed of sound: RPBE, from the elastic constants"], "in_general": "The elastic constants, from strained cells in the ground state's own method, give the speeds and the Debye temperature. Cahill's model gives the conductivity of a glass, and Slack's formula a rough one for the crystal, with no scattering calculated and the anharmonicity guessed from Poisson's ratio. In our test on 51 measured crystals, with r²SCAN's elastic constants, Slack's was typically off by a factor of 2.6, either way. The ground state's own program gives the stresses. Our own scripts fit the elastic constants to them, and apply the published formulas."}, "structure": {"cell": {"a": 4.215}, "sites": [["Ba", "1a", 0, 0, 0], ["Sn", "1b", 0.5, 0.5, 0.5], ["O", "3c", 0, 0.5, 0.5]], "relaxed_in": "RPBE", "starting_structure": "a measured one from the Crystallography Open Database"}, "values": {"longitudinal_sound_speed_of_a_polycrystal_in_km/s": 5.86, "shear_sound_speed_of_a_polycrystal_in_km/s": 3.5, "Debye_mean_of_the_sound_speeds_in_km/s": 3.87, "highest_sound_speed_in_any_direction_in_km/s": 5.9, "lowest_sound_speed_in_any_direction_in_km/s": 3.41, "acoustic_impedance_of_a_polycrystal_in_MRayl": 39.5, "Debye_temperature_from_the_elastic_constants_in_K": 468, "least_lattice_thermal_conductivity_at_300_K_by_Cahill's_model_in_W/(m_K)": 1.02, "lattice_thermal_conductivity_at_300_K_by_Slack's_formula_in_W/(m_K)": 30.1}, "notes_on_the_results": {"notes": ["Sound, from the elastic constants by the DFT code's RPBE: in a polycrystal 5.86 km/s lengthwise and 3.50 in shear, from a bulk modulus of 121 GPa, a shear modulus of 82.6 GPa and a density of 6.74 g/cm³. Its acoustic impedance is 39.5 MRayl.", "The three waves' speeds in km/s are 5.79, 3.56 and 3.56 along a. Over all directions they range from 3.41 to 5.90.", "Debye temperature: 468 K, from a mean speed of 3.87 km/s, which is over the single crystal's directions and weights the slowest waves most.", "Cahill's model gives 1.02 W/(m K) at 300 K for the conductivity that its lattice would have as a glass, which is roughly the least that it could have.", "Slack's formula gives 30 W/(m K) at 300 K, for 5 atoms in the primitive cell and a Grüneisen parameter of 1.37, which is only guessed from Poisson's ratio, 0.22. No scattering of phonons was calculated."]}, "run_times": {"this_calculation": ["RPBE relaxation in a fixed cell for the elastic constants, 2 runs (5 atoms, 16×16×16 k-mesh, 1 step): 9 to 22 s each on 16 vCPUs (Intel Xeon)."]}}